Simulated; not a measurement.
{"formula": "LiBeAs", "space_group": "P4/nmm", "property": "surface energy and band edges", "of": {"face": "(1 0 1)", "termination": "Li, with Be at 0.48 Å beneath it as cut"}, "method": {"name": "r²SCAN on a slab, with HSE06 for the band edges that are marked so", "program": "dft", "known_error": "In our tests on ten faces, ionisation energies were on average 0.4 eV off in HSE06 and 0.8 in r²SCAN, and up to 1.1 and 1.7 too low (MgO), and seven faces' affinities 0.3 and 0.4 eV off on average, and up to 0.9 and 1.2; the surface energy is untested."}, "notes": ["The cut breaks 14.8 Li–As (2.76 Å) and 7.4 Be–As (2.32 Å) bonds per nm², for the two new faces together.", "The slab is bare and stoichiometric. A learned potential (PET-OMat) chose its cut and starting positions, from which r²SCAN relaxed it, with its middle held. A reconstruction may have been missed.", "The remaining notes are on the crystal's structure and ground state.", "The gap in r²SCAN is typically 20 to 30% too narrow, by our tests."], "caution": "The crystal's structure or ground state is in some doubt; see the notes after the results.", "structure": {"origin_choice": 2, "cell": {"a": 3.738, "c": 6.193}, "sites": [["Li", "2c", 0.25, 0.25, 0.3494], ["Be", "2a", 0.75, 0.25, 0], ["As", "2c", 0.25, 0.25, 0.7776]], "relaxed_in": "r²SCAN", "starting_structure": "a measured one from the Crystallography Open Database", "slab": {"atoms": 42, "thickness_A": 22.4, "surface_cell": {"a": 3.74, "b": 7.23, "gamma": 90.0}}}, "values": {"surface_energy_J_per_m2": 0.5, "ionisation_energy_eV": 3.45, "electron_affinity_eV": 2.03, "ionisation_energy_hse06_eV": 3.62, "electron_affinity_hse06_eV": 2.05, "gap_at_face_eV": 1.42, "tensile_surface_stress_averaged_over_directions_N_per_m": 0.5, "outer_atoms_move_out_from_slab_middle_A": {"Li": -0.31}}, "ground_state": {"method": "r²SCAN", "program": "dft", "energy_above_hull_meV_per_atom": 0, "magnetic_order": "none"}, "notes_on_the_results": {"notes": ["The remaining notes are on the crystal's structure and ground state.", "Learned potentials relaxed some other structures of this formula and put them higher, and DFT didn't calculate them, so one may still be lower."]}, "run_times": {"this_property": ["The learned potential PET-OMat, first guess at the structure, which DFT may not use (6 atoms): 11 s on 4 vCPUs (AMD EPYC).", "The learned potential PET-OMat, screening and relaxations of candidate slabs, 3 runs (at most 128 atoms): from 48 s (1 face) to 2.6 min (12 faces) on 16 vCPUs (AMD EPYC), summing to 4.2 min.", "r²SCAN relaxation in a fixed cell (18 atoms, 25 k-points, cell with vacuum, 3 steps): 11 s on 4 vCPUs (Intel Xeon Platinum 8488C).", "r²SCAN single point, 2 runs: 7 s (18 atoms, 36 k-points, cell with vacuum) and 9 s (6 atoms, 144 k-points) on 4 vCPUs (AMD EPYC).", "r²SCAN relaxation in a fixed cell, 7 runs (cell with vacuum): from 5 s (24 atoms, 25 k-points, 2 steps) to 54 s (72 atoms, 12 k-points, 5 steps) on 16 vCPUs (AMD EPYC), summing to 2.0 min.", "r²SCAN single point, 10 runs: from 5 s (6 atoms, 144 k-points) to 49 s (48 atoms, 10 k-points, cell with vacuum) on 4 vCPUs (Intel Xeon), summing to 2.8 min.", "r²SCAN single point, 4 runs (cell with vacuum): from 10 s (36 atoms, 24 k-points) to 32 s (72 atoms, 24 k-points) on 16 vCPUs, summing to 71 s.", "r²SCAN single point with band energies, 4 runs (cell with vacuum): from 8 s (24 atoms, 36 k-points, bands at 23 k-points) to 1.9 min (72 atoms, 24 k-points, bands at 21 k-points) on 16 vCPUs, summing to 2.9 min.", "r²SCAN single point with band energies, 2 runs (6 atoms, bands at 1 k-point): 4 s (72 k-points) and 5 s (245 k-points) on 4 vCPUs (Intel Xeon).", "HSE06 single point with band energies (6 atoms, 245 k-points, bands at 3 k-points): 8 s on 16 vCPUs (AMD EPYC).", "HSE06 single point, 4 runs (cell with vacuum): from 14 s (18 atoms, 16 k-points) to 2.0 min (48 atoms, 10 k-points) on 16 vCPUs, summing to 3.2 min.", "Together these used 3.9 vCPU-hours.", "These runs were for 4 cuts of its faces together."]}}